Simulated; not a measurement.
{"formula": "LaRu3B2", "space_group": "P6/mmm", "property": "thermal expansion", "method": {"name": "the quasi-harmonic approximation to first order (Grüneisen's relation), by finite displacements in r²SCAN", "program": "The DFT code for the forces and stresses, with our own scripts for the phonons and their sums", "known_error": "In our test of r²SCAN on 24 metals, mostly elements, the mean coefficient near 300 K was typically 10% from the measured one, and nine in ten were within 27%, while along an axis r²SCAN and PBEsol differed by up to 7 × 10⁻⁶/K in seven metals, and by 17 in a layered one."}, "notes": ["The phonons are frozen waves at 2 special wavevectors, in supercells of up to 36 atoms, with the crystal pulled and pushed by up to 0.8%.", "The modes and the stiffness are kept as at 0 K, so above 300 K a real crystal's coefficient usually rises further than these do.", "The full quasi-harmonic approximation, which lets the crystal soften as it swells, is no surer than the first order. Here the full approximation takes each frequency as a straight line in the strain. In our test on seven cubic crystals, a fifth to a third of its rise over the first-order value came from that simplification.", "In our test, a finer set of wavevectors typically moved the Grüneisen parameter of a group of modes by under 0.1, but by up to 0.4, and its mean frequency by up to 6%.", "The listed modes are at the volume of 0 K, and their Grüneisen parameters are for pressure from all sides. A single mode's is less sure than a group's, above all at a low frequency.", "In a metal the axes are much less sure than their mean.", "Left out are defects, melting and other changes of phase, and any anharmonicity beyond the modes' shift with strain.", "A mean coefficient is over the directions, and at one temperature unless a range is named. The bulk moduli are Reuss's bound. Those at 0 and 300 K are the static lattice's at those temperatures' volumes, so they have only the softening that comes from swelling. The modes are grouped by frequency, and their Grüneisen parameters are weighted by heat capacity. Those, the thermal pressures and any compliances are at the volume of 0 K with zero-point motion, and the mean coefficient is the thermal pressure over three times the modulus there.", "Wavevectors q are in the reciprocal axes of the conventional cell."], "values": {"mean_linear_expansion_at_300_K_1e-6_per_K": 9.1, "expansion_by_axis_at_300_K_1e-6_per_K": {"a": 9.8, "b": 9.8, "c": 7.7}, "thermal_pressure_by_axis_at_300_K_MPa_per_K": {"a": 6.2, "b": 6.2, "c": 5.4}, "compliances_at_0_K_per_TPa": {"S11 + S12": 2.37, "S13": -0.9, "S33": 3.49}, "mean_linear_expansion_by_temperature_1e-6_per_K": {"100 K": 5.5, "200 K": 8.0, "300 K": 9.1, "400 K": 9.7, "500 K": 10.0, "700 K": 10.4, "1000 K": 10.6, "1300 K": 10.8}, "mean_linear_expansion_from_300_to_1000_K_1e-6_per_K": 10.2, "fully_quasi_harmonic_expansion_at_300_K_1e-6_per_K": 9.8, "electrons_part_of_expansion_1e-6_per_K": 0.1, "mean_gruneisen_parameter_at_300_K": 2.22, "mean_frequency_by_third_of_the_modes_cm-1": {"lowest": 99, "middle": 189, "highest": 464}, "gruneisen_parameter_by_third_of_the_modes": {"lowest": 2.7, "middle": 1.8, "highest": 2.2}, "part_of_mean_expansion_by_third_of_the_modes_1e-6_per_K": {"lowest": 4.1, "middle": 2.5, "highest": 2.3}, "thermal_pressure_at_300_K_MPa_per_K": 5.9, "zero_point_swelling_percent_of_volume": 0.52, "volume_at_300_K_Å3_per_atom": 13.72, "density_at_300_K_g_per_cm3": 9.36, "static_bulk_modulus_GPa": 220, "bulk_modulus_at_0_K_GPa": 216, "bulk_modulus_at_300_K_GPa": 212, "heat_capacity_at_constant_pressure_at_300_K_J_per_K_mol_atoms": 22.4, "specific_heat_at_300_K_J_per_g_K": 0.289, "electrons_part_of_heat_capacity_J_per_K_mol_atoms": 0.5, "calculated_wavevectors": [{"at": "M", "percent_of_zone": 33.3, "modes_as_cm-1_and_gruneisen_parameter": [[67, 1.1], [69, 2.0], [82, 0.8], [99, 2.5], [102, 1.7], [133, 2.0], [134, 2.6], [137, 1.6], [150, 1.0], [157, 1.9], [215, 1.66], [242, 1.99], [343, 3.19], [407, 2.32], [470, 1.77], [488, 2.61], [505, 1.55], [531, 2.31]]}, {"at": "q = (1/2, 0, 1/3)", "percent_of_zone": 66.7, "modes_as_cm-1_and_gruneisen_parameter": [[45, 7.1], [54, 5.9], [118, 1.5], [126, 0.6], [136, 1.9], [155, 1.6], [158, 1.5], [168, 1.6], [178, 1.58], [181, 2.36], [234, 1.97], [244, 1.9], [392, 2.45], [403, 2.2], [427, 1.98], [429, 2.24], [559, 2.08], [589, 1.94]]}]}, "measured": ["Measured: volume 13.63 Å³/atom (diffraction)."], "structure": {"cell": {"a": 5.582, "c": 3.018}, "sites": [["La", "1a", 0, 0, 0], ["Ru", "3g", 0.5, 0, 0.5], ["B", "2c", "1/3", "2/3", 0]], "relaxed_in": "r²SCAN", "starting_structure": "a measured one from the Crystallography Open Database"}, "ground_state": {"method": "r²SCAN", "program": "dft", "energy_above_hull_meV_per_atom": 50, "magnetic_order": "none"}, "notes_on_the_results": {"notes": ["The wavevectors were chosen by the learned potentials PET-MAD and PET-OMat, which give 9.6 and 10.0 × 10⁻⁶/K for the mean coefficient at 300 K, on structures that the potentials relaxed and DFT didn't. In our tests such a set typically missed a denser one's mean coefficient by 1%, and one time in ten by 4%, and an axis by three times as much.", "No mode at these wavevectors has a negative Grüneisen parameter.", "In DFT the crystal has no imaginary mode at the wavevectors that were calculated for these numbers, near the volume that zero-point motion gives it. The electrons are smeared by 0.25 eV, which can hide an instability that comes from states near the Fermi level. The crystal is stable throughout the zone in the learned potentials PET-MAD and PET-OMat, on structures that the potentials relaxed and DFT didn't.", "A separate calculation of its harmonic spectrum, by frozen waves, found no imaginary mode at its own wavevectors."]}, "run_times": {"this_property": ["The learned potential PET-MAD, relaxation, and quasi-harmonic phonons in supercells (6-atom unit cell): 73 s on 4 vCPUs (AMD EPYC).", "The learned potential PET-OMat, relaxation, and quasi-harmonic phonons in supercells (6-atom unit cell): 45 s on 4 vCPUs (AMD EPYC).", "r²SCAN single point, 10 runs (6 atoms, 1,296 k-points): 14 to 24 s each on 4 vCPUs (Intel Xeon), summing to 3.2 min.", "r²SCAN single point, 24 runs: from 8 s (12 atoms, 168 k-points) to 2.5 min (36 atoms, 60 k-points) on 16 vCPUs, summing to 15 min.", "Together these used 4.4 vCPU-hours."]}}